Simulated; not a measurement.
{"formula": "Ag3SbSe4", "space_group": "I-42m", "property": "Seebeck coefficient against doping and temperature", "of": {"carriers": "electrons"}, "method": {"name": "Boltzmann equation at a constant relaxation time, on r²SCAN's bands with spin–orbit coupling and without rVV10", "program": "The DFT code and BoltzTraP2 26.3.1", "known_error": "In our tests on six undoped semimetals at 300 K, it had the wrong sign in four, and missed the measured coefficients by 9 to 177 μV/K. In later tests with the DFT code on ScAs and WSi₂, whose bands overlap by over 1 eV, it had the right signs, and missed their small coefficients by up to 7 μV/K. In our tests on 18 doped crystals with gaps under 1 eV in r²SCAN, it missed 76 measured coefficients by 24 μV/K in the median, and nine in ten by under 100."}, "notes": ["BoltzTraP2 interpolated the bands from 181 k-points that symmetry leaves distinct, and misses further points near the edges by about 2 meV.", "The undoped values hang on the gap, and the coefficient above all on the assumption that electrons and holes have the same relaxation time.", "Each mass is that of one parabolic band with as many electrons and the same conductivity or Seebeck coefficient. Those are of the electrons alone, and count the undoped crystal's own among them.", "The values without an axis are for grains of all orientations side by side.", "While one sign of carrier conducts, the coefficient depends on how the relaxation time changes with energy, and not on its length. The second set of values has scattering in proportion to the density of states, which in doped crystals missed measurements by more, nearly always falling short, and sometimes had the wrong sign.", "Doping only moves the Fermi level in the static crystal's bands, which is crude at 10²¹ per cm³. Phonon drag and polarons are left out, and whether the crystal can be so doped or so heated isn't calculated.", "The remaining notes are on the crystal's structure and ground state.", "r²SCAN+rVV10 puts Cu's and Ag's filled d levels too high, so such a compound's gap is typically 0.6 to 1.1 eV too narrow, and can close."], "caution": "Some of these results are doubtful; see the notes after them.", "values": {"net_doping_per_cm3": [1e+18, 1e+19, 1e+20, 1e+21], "seebeck_coefficient_microvolt_per_K": {"300 K": [-76, -57, -63, null], "600 K": [-55, -95, -111, null], "900 K": [-38, -63, -141, null]}, "seebeck_coefficient_with_scattering_by_density_of_states_microvolt_per_K": {"300 K": [-28, 2, 61, null], "600 K": [-23, -6, 63, null], "900 K": [-14, -7, 41, null]}, "seebeck_coefficient_by_axis_microvolt_per_K": {"a": {"300 K": [-77, -57, -68, null], "600 K": [-58, -98, -121, null], "900 K": [-50, -75, -155, null]}, "c": {"300 K": [-75, -58, -53, null], "600 K": [-48, -88, -89, null], "900 K": [-12, -35, -107, null]}}, "conductivity_over_relaxation_time_1e18_per_ohm_m_s": {"300 K": [0.64, 2.0, 8.3, null], "600 K": [1.6, 2.1, 7.4, null], "900 K": [3.4, 3.5, 6.6, null]}, "conductivity_over_relaxation_time_by_axis_1e18_per_ohm_m_s": {"a": {"300 K": [0.65, 2.0, 8.5, null], "600 K": [1.6, 2.1, 7.8, null], "900 K": [3.4, 3.6, 7.1, null]}, "c": {"300 K": [0.64, 2.1, 7.9, null], "600 K": [1.7, 2.1, 6.8, null], "900 K": [3.2, 3.3, 5.7, null]}}, "undoped_seebeck_coefficient_microvolt_per_K": {"300 K": -63, "600 K": -48, "900 K": -35}, "undoped_seebeck_coefficient_with_scattering_by_density_of_states_microvolt_per_K": {"300 K": -37, "600 K": -25, "900 K": -14}, "undoped_seebeck_coefficient_by_axis_microvolt_per_K": {"a": {"300 K": -65, "600 K": -51, "900 K": -48}, "c": {"300 K": -59, "600 K": -41, "900 K": -9}}, "undoped_conductivity_over_relaxation_time_1e18_per_ohm_m_s": {"300 K": 0.55, "600 K": 1.6, "900 K": 3.3}, "undoped_conductivity_over_relaxation_time_by_axis_1e18_per_ohm_m_s": {"a": {"300 K": 0.55, "600 K": 1.6, "900 K": 3.4}, "c": {"300 K": 0.54, "600 K": 1.6, "900 K": 3.2}}, "undoped_carriers_of_each_sign_per_cm3": {"300 K": 1.4e+18, "600 K": 7.4e+18, "900 K": 2.7e+19}, "fermi_level_above_the_conduction_band_bottom_eV": {"300 K": [0.09, 0.21, 0.4, null], "600 K": [0.14, 0.19, 0.36, null], "900 K": [0.18, 0.19, 0.31, null]}, "conductivity_mass_in_electron_masses": {"300 K": [0.085, 0.14, 0.34, null], "600 K": [0.15, 0.18, 0.38, null], "900 K": [0.31, 0.32, 0.46, null]}, "seebeck_mass_in_electron_masses": {"300 K": [0.058, 0.091, 0.46, null], "600 K": [0.11, 0.13, 0.44, null], "900 K": [0.27, 0.28, 0.49, null]}, "highest_power_factor_over_relaxation_time_1e10_W_per_m_K2_s": {"300 K": 4.1, "600 K": 13, "900 K": 23}, "doping_at_that_power_factor_per_cm3": {"300 K": 2e+20, "600 K": 4e+20, "900 K": 5e+20}, "seebeck_coefficient_at_that_power_factor_microvolt_per_K": {"300 K": -54, "600 K": -85, "900 K": -109}, "with_a_coefficient_of_at_least_100_microvolt_per_K": {"highest_power_factor_over_relaxation_time_1e10_W_per_m_K2_s": {"600 K": 12}, "doping_at_that_power_factor_per_cm3": {"600 K": 2e+20}, "seebeck_coefficient_at_that_power_factor_microvolt_per_K": {"600 K": -100}}, "gap_of_these_bands_eV": 0.0}, "structure": {"cell": {"a": 6.04, "c": 11.898}, "sites": [["Ag", "2a", 0, 0, 0], ["Ag", "4d", 0, 0.5, 0.25], ["Sb", "2b", 0, 0, 0.5], ["Se", "8i", 0.2414, 0.2414, 0.3765]], "relaxed_in": "r²SCAN+rVV10", "starting_structure": "a calculated one from the Alexandria database"}, "ground_state": {"method": "r²SCAN+rVV10", "program": "dft", "energy_above_hull_meV_per_atom": 52, "magnetic_order": "none"}, "notes_on_the_results": {"notes": ["The undoped crystal's own electrons and holes change the coefficient by 10 μV/K or more up to 10¹⁸ per cm³ at 300 K, up to 10¹⁹ at 600 K and up to 10²⁰ at 900 K, and the second set's often at heavier doping and lower temperature too. Those values hang on the gap, and on giving electrons and holes the same relaxation time. r²SCAN can close a real gap. HSE06 gives these bands a gap of 0.45 eV.", "The bands have next to no gap or overlap, against a gap or overlap of under 0.05 eV without spin–orbit coupling. A narrow gap or an overlap can change much with the method, and these results with it.", "Within 0.3 eV of their bottom, the conduction bands have minima at Γ (one valley).", "If the real crystal has a gap, even HSE06 may leave it too narrow or closed, since the structure was relaxed without one, which can move the bonds that set it.", "A null Seebeck coefficient at one doping is where the Fermi level would lie over 0.5 eV beyond the gap, which wasn't calculated.", "The highest power factor is sought among the dopings of 10¹⁷ to 10²¹ per cm³ that give the coefficient the carriers' own sign, and leave the Fermi level within 0.5 eV of the gap. At 600 and 900 K it is still rising at one of those limits. At 300 and 600 K its coefficient is under 100 μV/K in size, so the carriers' own conduction of heat would leave a poor thermoelectric."]}, "run_times": {"this_property": ["r²SCAN single point, 2 runs (8 atoms): 9 s (75 k-points) and 23 s (432 k-points) on 4 vCPUs (AMD EPYC).", "r²SCAN single point with band energies, 2 runs (8 atoms, 200 k-points): 16 s (bands at 20 k-points) and 41 s (bands at 112 k-points) on 4 vCPUs (AMD EPYC).", "r²SCAN single point with band energies (8 atoms, 200 k-points, bands at 301 k-points): 26 s on 16 vCPUs (AMD EPYC).", "r²SCAN+SOC single point with band energies, 4 runs (8 atoms, 245 k-points): from 29 s (bands at 27 k-points) to 54 s (bands at 88 k-points) on 16 vCPUs (AMD EPYC), summing to 2.7 min.", "BoltzTraP2, band interpolation and Boltzmann transport (8 atoms, 12 bands, 181 irreducible k-points): 10 s on 4 vCPUs (AMD EPYC).", "BoltzTraP2, band interpolation and search for valleys (8 atoms, 12 bands, 181 irreducible k-points): 9 s on 4 vCPUs (AMD EPYC).", "Together these used 57 vCPU-minutes."]}}